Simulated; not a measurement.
{"material": "amorphous SiO₂/largely crystalline HfO₂ with an oxide layer of 50% Ce and 50% Dy", "family": "dipole layers between amorphous silica and largely crystalline hafnia", "design": {"dopant": "Ce", "codopant": "Dy", "share": 50}, "added_cations_1e14_per_cm2": {"Ce": 3.63, "Dy": 3.63}, "method": "Learned potentials made this structure. NEP89 quenched the two films, and PET-MAD relaxed them, and then, with every mass set to 25 u, melted the middle of the stack at 5000 K, held it at 3200 K for 4.5 ps, cooled it to 1400 K in 9 ps and then to 100 K, and relaxed it. r²SCAN in our DFT code at 500 eV (PAW, Γ point, dipole correction) then relaxed it for up to 12 steps, towards 0.12 eV/Å. Atoms tagged 0 stayed where the potentials put them, and those tagged 2 moved as one body. The undoped stacks' and crystalline oxides' values were calculated beforehand in our DFT code, with the same PAW files. A threshold shift is the vacuum step of a blank, which is the same stack with a layer of HfO₂, less this stack's. The learned potential is poor for open 4f shells, so it melted Y in place of Dy, and only the DFT relaxation tells the two apart. There Dy is trivalent, with its 4f electrons held in the core, so their levels are left out of the gap.", "check_against_measurements": "This method missed its check: for six elements, differences between mean shifts were 0.32 V off, where 0.25 was allowed and predicting no change gives 0.44. That supports a large change's direction, and not its size. The other quantities are unchecked. No measured shift was compared for Ce. Measured with Dy alone, in other stacks: about −0.25 V from a 1 nm cap, of which an unknown share reached the interface (Van Elshocht et al., Journal of Vacuum Science and Technology B 27, 209, 2009).", "limits": "There is no silicon channel, gate metal or fixed charge, and the layer was put at the interface by hand. The potentials have no explicit long-range electrostatics. PET-MAD's energies favour large dipoles more than r²SCAN's do, so it probably exaggerates differences between layers. The slab's free faces can set its gap. The melt's height is fixed by an assumed volume for each oxide, which the added thickness mostly repeats.", "note": "This is one small glass. Its step scatters from glass to glass by 0.6 to 1.2 V, depending on the layer, so only the mean of many is a prediction. A state's shares are as our DFT code divides it among the atoms, and another division would give other shares.", "caution": "Some of these results are doubtful; see the notes after them.", "zero_of_the_shifts": "The blank only adds HfO₂ to HfO₂, which should shift nothing, yet its vacuum step lies 0.26 ± 0.05 V from that of the stack with no layer, for an unknown cause. So the zero of these shifts is unsure by about that much, and those from the blank were mostly more negative than the measured ones.", "threshold_shift_of_all_cells_V": {"mean": -0.493, "standard_error": 0.064, "cells": 121, "mean_from_the_stack_with_no_layer": -0.224}, "r2SCAN": {"vacuum_step_hafnia_less_silica_eV": -1.446, "slab_gap_eV": 1.513, "highest_filled_state_shares": {"O": 0.85, "Si": 0.0, "Hf": 0.01, "Dy": 0.0, "Ce": 0.13}, "lowest_empty_state_shares": {"O": 0.04, "Si": 0.0, "Hf": 0.0, "Dy": 0.0, "Ce": 0.96}, "threshold_shift_V": -0.104, "largest_force_left_eV_per_angstrom": 0.176, "dopants": {"Ce": {"effective_coordination_number": 5.39, "oxygen_bond_angstrom": 2.243, "share_of_its_oxygens_on_Si": 0.37, "share_of_its_oxygens_on_Hf": 0.58}, "Dy": {"effective_coordination_number": 4.91, "oxygen_bond_angstrom": 2.244, "share_of_its_oxygens_on_Si": 0.5, "share_of_its_oxygens_on_Hf": 0.5}}, "Si_O_Si_bridges": 40, "oxygens_on_one_Si": 16, "O_O_bonds": 0}, "structure_from_the_learned_potentials": {"cell_angstrom": [10.5, 10.5, 30.0], "elements": "O O Si O O O O O O O Si O O O Si Si O O Si Si O O Si Si O O Si O Si Si O Si Si Si Si Si O Si Si O Si O Si O O O O O Si O O O O O O Si O O O O O O O Si O O Si O O O O O Hf O O Hf O O O O O Hf Hf Hf O Hf O O O O Hf O O O Hf O O Hf Hf O O O O O O O Hf O O O Hf Hf Hf O O O O O O O O Hf O O O Hf Hf Hf O Hf O Hf O O Hf O O O O Hf Hf Hf O O O O Dy Ce Ce O O O O Dy O O Dy O O O O Dy Ce O Ce O", "tags": "0101110100101101000010010111110001110000000001010000111101111101111110002112122122111122222122111122112112122111211221212211211212222112112212211111111111111111111111", "positions_angstrom": [[8.918, 8.432, 8.665], [1.878, 6.287, 17.167], [9.775, 1.052, 7.432], [8.04, 10.294, 10.409], [7.538, 9.586, 15.592], [5.698, 0.901, 11.486], [4.837, 8.443, 8.263], [10.051, 6.497, 13.33], [6.283, 1.078, 8.879], [0.777, 1.049, 6.844], [6.53, 8.015, 12.633], [5.702, 6.305, 5.835], [0.641, 0.545, 11.557], [4.958, 6.454, 10.202], [7.134, 6.383, 6.707], [1.006, 0.458, 13.147], [3.78, 4.45, 5.58], [2.109, 9.531, 5.719], [1.842, 8.138, 6.561], [5.511, 2.351, 8.233], [6.603, 1.313, 14.32], [2.535, 3.349, 7.534], [4.111, 5.93, 6.231], [8.78, 3.604, 10.751], [6.579, 3.515, 8.011], [0.478, 7.932, 18.489], [0.389, 1.525, 10.277], [2.907, 6.248, 11.788], [6.325, 10.284, 14.844], [8.324, 8.659, 10.216], [4.159, 5.885, 7.854], [8.142, 3.76, 7.733], [2.794, 3.078, 9.103], [2.396, 3.144, 13.879], [1.909, 5.048, 11.375], [9.717, 6.274, 11.79], [8.94, 2.442, 7.132], [2.239, 0.499, 6.417], [9.228, 8.556, 7.075], [8.087, 7.658, 6.305], [5.133, 6.892, 8.698], [8.111, 5.044, 6.708], [3.501, 2.99, 6.269], [4.367, 2.756, 9.302], [4.866, 2.257, 6.759], [10.189, 2.835, 10.941], [2.849, 6.98, 5.912], [5.172, 4.83, 12.299], [3.508, 9.333, 8.593], [3.264, 0.193, 7.699], [6.653, 6.576, 8.249], [2.259, 8.384, 8.13], [6.922, 8.223, 11.037], [0.497, 5.692, 10.99], [1.908, 4.051, 12.647], [0.895, 7.538, 16.904], [0.204, 7.961, 6.617], [2.467, 4.348, 10.033], [7.59, 2.462, 10.998], [4.935, 7.566, 12.489], [1.46, 8.85, 16.18], [1.319, 1.897, 13.931], [8.663, 4.085, 9.244], [6.911, 0.995, 10.431], [3.484, 9.642, 10.148], [9.335, 7.693, 11.06], [4.513, 6.165, 11.713], [1.834, 1.889, 9.654], [8.648, 4.946, 11.678], [9.102, 10.183, 6.822], [2.8, 1.732, 5.487], [9.939, 0.973, 9.051], [10.372, 7.993, 24.087], [5.113, 10.064, 20.795], [8.691, 10.443, 20.839], [6.872, 2.745, 24.089], [9.838, 3.964, 14.58], [1.625, 4.038, 24.461], [3.372, 1.27, 22.7], [10.323, 10.486, 18.797], [10.37, 9.244, 22.503], [3.372, 2.744, 24.087], [7.016, 9.251, 20.328], [8.653, 1.296, 18.874], [10.488, 5.368, 19.025], [5.084, 6.266, 19.027], [8.622, 1.599, 24.513], [3.372, 6.521, 22.701], [6.873, 6.52, 22.701], [8.621, 9.288, 24.461], [8.622, 5.408, 22.988], [3.581, 7.614, 19.274], [10.373, 6.522, 22.697], [1.621, 1.597, 24.511], [1.54, 1.258, 18.913], [8.751, 8.0, 20.082], [3.242, 10.499, 18.696], [10.324, 3.867, 20.374], [3.372, 7.994, 24.088], [5.122, 1.598, 24.513], [1.605, 10.496, 20.762], [8.794, 4.339, 16.956], [10.372, 1.271, 22.701], [5.114, 2.624, 20.31], [7.396, 6.305, 16.679], [5.123, 6.848, 24.513], [1.736, 6.466, 19.366], [6.871, 9.243, 22.505], [10.371, 3.995, 22.507], [7.007, 0.051, 18.808], [6.692, 4.198, 16.892], [3.422, 4.134, 17.046], [6.874, 7.993, 24.088], [6.366, 7.737, 19.21], [4.937, 5.458, 17.119], [5.118, 4.039, 24.462], [8.619, 4.04, 24.463], [1.596, 2.611, 20.542], [6.872, 1.271, 22.701], [3.253, 5.051, 18.959], [8.624, 6.847, 24.513], [5.122, 0.158, 22.988], [9.876, 7.326, 16.322], [1.654, 5.121, 20.923], [3.372, 3.994, 22.503], [3.333, 3.646, 20.438], [6.937, 3.74, 20.383], [1.621, 0.158, 22.986], [6.82, 5.083, 18.871], [5.122, 5.408, 22.989], [5.121, 9.288, 24.461], [8.621, 0.159, 22.988], [6.872, 3.993, 22.505], [1.559, 7.954, 20.748], [3.254, 9.28, 20.351], [1.62, 9.288, 24.459], [10.412, 2.632, 18.646], [2.289, 3.813, 15.381], [3.372, 9.242, 22.504], [10.372, 2.744, 24.089], [10.4, 9.124, 20.326], [1.621, 5.408, 22.989], [1.621, 6.848, 24.513], [8.584, 5.084, 20.851], [10.391, 10.323, 14.086], [3.874, 2.514, 13.687], [5.155, 1.357, 18.436], [10.326, 2.908, 16.222], [8.611, 6.463, 18.421], [8.988, 1.286, 16.805], [7.405, 7.031, 13.475], [6.152, 9.444, 13.371], [8.626, 2.592, 20.486], [4.215, 9.89, 12.048], [4.89, 10.29, 15.632], [2.468, 10.216, 13.354], [9.585, 9.81, 15.965], [5.099, 5.224, 20.82], [4.988, 2.923, 16.754], [6.837, 4.183, 14.853], [1.434, 1.261, 16.816], [2.735, 10.476, 15.644], [5.961, 2.99, 13.231], [7.053, 2.659, 18.426], [8.658, 5.79, 14.819], [3.097, 2.661, 18.476]]}, "structure_after_r2SCAN": {"cell_angstrom": [10.5, 10.5, 30.0], "elements": "O O Si O O O O O O O Si O O O Si Si O O Si Si O O Si Si O O Si O Si Si O Si Si Si Si Si O Si Si O Si O Si O O O O O Si O O O O O O Si O O O O O O O Si O O Si O O O O O Hf O O Hf O O O O O Hf Hf Hf O Hf O O O O Hf O O O Hf O O Hf Hf O O O O O O O Hf O O O Hf Hf Hf O O O O O O O O Hf O O O Hf Hf Hf O Hf O Hf O O Hf O O O O Hf Hf Hf O O O O Dy Ce Ce O O O O Dy O O Dy O O O O Dy Ce O Ce O", "tags": "0101110100101101000010010111110001110000000001010000111101111101111110002112122122111122222122111122112112122111211221212211211212222112112212211111111111111111111111", "positions_angstrom": [[8.918, 8.432, 8.665], [1.745, 5.791, 16.698], [9.775, 1.052, 7.432], [8.063, 10.295, 10.406], [7.513, 9.339, 15.36], [5.727, 0.909, 11.433], [4.837, 8.443, 8.263], [10.081, 6.451, 13.211], [6.283, 1.078, 8.879], [0.777, 1.049, 6.844], [6.395, 7.996, 12.47], [5.702, 6.305, 5.835], [0.644, 0.302, 11.372], [4.932, 6.385, 10.182], [7.134, 6.383, 6.707], [0.841, 0.196, 12.997], [3.78, 4.45, 5.58], [2.109, 9.531, 5.719], [1.842, 8.138, 6.561], [5.511, 2.351, 8.233], [6.54, 1.21, 14.219], [2.535, 3.349, 7.534], [4.111, 5.93, 6.231], [8.795, 3.571, 10.74], [6.579, 3.515, 8.011], [0.403, 7.504, 18.038], [0.398, 1.465, 10.266], [2.784, 6.237, 11.726], [6.324, 10.165, 14.72], [8.279, 8.657, 10.178], [4.159, 5.885, 7.854], [8.142, 3.76, 7.733], [2.794, 3.078, 9.103], [2.274, 2.801, 13.423], [1.836, 5.042, 11.217], [9.695, 6.264, 11.68], [8.94, 2.442, 7.132], [2.239, 0.499, 6.417], [9.228, 8.556, 7.075], [8.087, 7.658, 6.305], [5.133, 6.892, 8.698], [8.111, 5.044, 6.708], [3.501, 2.99, 6.269], [4.367, 2.756, 9.302], [4.866, 2.257, 6.759], [10.163, 2.744, 10.962], [2.849, 6.98, 5.912], [4.949, 4.713, 12.236], [3.508, 9.333, 8.593], [3.264, 0.193, 7.699], [6.653, 6.576, 8.249], [2.259, 8.384, 8.13], [6.824, 8.248, 10.888], [0.413, 5.657, 10.808], [1.849, 3.913, 12.36], [0.747, 7.037, 16.461], [0.204, 7.961, 6.617], [2.457, 4.435, 9.871], [7.576, 2.454, 10.967], [4.834, 7.488, 12.438], [1.295, 8.327, 15.704], [1.037, 1.746, 13.52], [8.663, 4.085, 9.244], [6.945, 0.981, 10.39], [3.502, 9.675, 10.143], [9.266, 7.689, 11.028], [4.392, 6.111, 11.666], [1.85, 1.909, 9.706], [8.622, 4.924, 11.649], [9.102, 10.183, 6.822], [2.8, 1.732, 5.487], [9.939, 0.973, 9.051], [10.253, 7.573, 23.572], [4.972, 9.654, 20.274], [8.592, 10.048, 20.327], [6.752, 2.325, 23.574], [9.666, 3.713, 14.122], [1.506, 3.618, 23.946], [3.253, 0.85, 22.184], [10.159, 10.036, 18.227], [10.251, 8.824, 21.988], [3.253, 2.324, 23.572], [6.893, 8.872, 19.83], [8.517, 0.918, 18.392], [10.404, 4.933, 18.527], [4.973, 5.869, 18.557], [8.503, 1.179, 23.998], [3.253, 6.1, 22.186], [6.754, 6.1, 22.186], [8.501, 8.868, 23.946], [8.503, 4.987, 22.473], [3.459, 7.21, 18.766], [10.254, 6.102, 22.182], [1.502, 1.177, 23.996], [1.386, 0.86, 18.404], [8.636, 7.617, 19.606], [3.072, 10.022, 18.069], [10.21, 3.444, 19.876], [3.253, 7.574, 23.573], [5.002, 1.178, 23.998], [1.484, 10.091, 20.204], [8.648, 3.946, 16.532], [10.252, 0.851, 22.186], [4.983, 2.194, 19.771], [7.248, 5.951, 16.312], [5.003, 6.428, 23.998], [1.64, 6.041, 18.921], [6.752, 8.823, 21.99], [10.252, 3.575, 21.992], [6.888, -0.343, 18.314], [6.576, 3.852, 16.456], [3.311, 3.796, 16.589], [6.754, 7.572, 23.573], [6.252, 7.319, 18.794], [4.808, 5.135, 16.65], [4.998, 3.618, 23.947], [8.499, 3.62, 23.948], [1.49, 2.184, 20.053], [6.753, 0.85, 22.186], [3.163, 4.639, 18.511], [8.505, 6.427, 23.998], [5.003, -0.263, 22.473], [9.704, 6.846, 15.992], [1.531, 4.692, 20.43], [3.252, 3.574, 21.988], [3.227, 3.196, 19.942], [6.781, 3.3, 19.891], [1.501, -0.262, 22.471], [6.668, 4.662, 18.418], [5.002, 4.988, 22.474], [5.002, 8.868, 23.946], [8.501, -0.261, 22.473], [6.752, 3.573, 21.99], [1.458, 7.544, 20.282], [3.132, 8.875, 19.819], [1.501, 8.868, 23.944], [10.297, 2.204, 18.182], [2.291, 3.428, 14.927], [3.253, 8.822, 21.989], [10.253, 2.324, 23.574], [10.289, 8.714, 19.815], [1.502, 4.988, 22.474], [1.501, 6.427, 23.998], [8.472, 4.69, 20.317], [10.105, 10.129, 13.795], [3.643, 2.006, 13.03], [5.07, 0.933, 17.788], [10.153, 2.552, 15.668], [8.498, 6.028, 18.036], [8.85, 0.988, 16.348], [7.351, 7.017, 13.235], [5.989, 9.411, 13.24], [8.49, 2.191, 20.01], [4.053, 10.136, 12.063], [4.952, 10.189, 15.648], [2.273, 9.983, 13.381], [9.599, 9.491, 15.727], [4.982, 4.797, 20.338], [4.887, 2.62, 16.249], [6.729, 3.999, 14.423], [1.224, 0.722, 16.307], [2.73, 9.881, 15.639], [5.813, 2.797, 12.945], [6.924, 2.25, 17.933], [8.506, 5.571, 14.433], [2.942, 2.23, 17.925]]}, "notes_on_the_results": {"known_limit": "Where our DFT code holds a lanthanide's 4f shell in the core, it uses pslibrary's PAW files with an added f projector. That projector was set by agreement with VASP, so a repeat in VASP isn't wholly independent. "}, "run_times": ["melt and quench of 2 cells with the learned potential PET-MAD, 64 runs (166 atoms): 2,069 to 6,482 s each on 4 vCPUs (AMD EPYC, Intel Xeon).", "r²SCAN relaxation in our DFT code, 128 runs (166 atoms): 449 to 12,205 s each on 16 vCPUs (AMD EPYC, Intel Xeon).", "HSE06 single point in our DFT code, 3 runs (166 atoms): 586 to 864 s each on 16 vCPUs (AMD EPYC, Intel Xeon)."]}